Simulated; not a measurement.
{"formula": "Cu2(SeH)Se", "space_group": "C2/m", "property": "relaxed structure and formation energy", "method": {"name": "r²SCAN+rVV10", "program": "dft", "known_error": "On layered crystals in our tests, it missed measured formation enthalpies by 0.08 eV per atom and volumes by 1.9% on average. Its competing phases and elements may have used any of our builds. Put on one zero, their energies agreed within 0.13 meV per atom in nine of ten, but about one magnetic run in fifty ended in another state."}, "notes": ["A learned potential took the relaxation's first steps, and DFT finished it. No distortion of lower symmetry was looked for, except any that an order of spins or orbitals brings, so the crystal may be unstable against one.", "The hull is built from a list of measured and predicted phases of these elements, in the same method. Most of those were relaxed by a learned potential and then loosely by DFT, which in a few left the potential's cell as it was.", "In our tests the cohesive energies of 22 transition metals missed by 0.4 eV per atom on average, and a compound carries its elements' errors in proportion.", "The states at the Fermi level are averaged over about 0.1 eV.", "The formation energy leaves out zero-point energy, which matters with so much hydrogen.", "A label such as Cu1 counts that element's sites, in the structure's order.", "The formation energy is relative to fcc Cu, H₂ molecules and trigonal Se.", "Our list of phases has no other structure of this formula, so none was compared."], "caution": "Some of these results are doubtful; see the notes after them.", "values": {"formation_energy_eV_per_atom": -0.121, "energy_above_hull_meV_per_atom": 31, "cohesive_energy_eV_per_atom": 3.32, "band_gap_eV": 0.0, "states_at_fermi_level_per_eV_per_atom": 0.46, "unenhanced_sommerfeld_coefficient_mJ_per_K2_per_mol_of_atoms": 1.09, "density_g_per_cm3": 5.58, "volume_Å3_per_atom": 17.02, "magnetic_order": "none", "dimensions_of_bonding": 3, "is_polar": false, "nearest_neighbours_Å": {"H–Se": 1.47, "Cu–Se": 2.38}, "neighbours": {"Cu1": "4 Se (1 at 2.38 and 3 at 2.39 Å) and 1 Cu at 2.62 Å [CuSe₄ tetrahedron, angles 105 to 113°]", "Cu2": "4 Se (2 at 2.39, 1 at 2.44 and 1 at 2.45 Å) and 2 Cu at 2.65 Å [CuSe₄ tetrahedron, angles 105 to 114°]", "H": "1 Se at 1.47 Å, facing 2 Se at 3.00 Å (Se–H···Se 135°)", "Se1": "5 Cu (1 at 2.38, 3 at 2.39 and 1 at 2.45 Å)", "Se2": "1 H at 1.47 Å and 3 Cu (2 at 2.39 and 1 at 2.44 Å)"}, "lowest_mixture_of_other_formulas": [{"formula": "CuSe", "space_group": "P-3m1", "share_of_atoms": 0.8, "formation_energy_eV_per_atom": -0.189, "structure_is_from": "our own calculations"}, {"formula": "H2", "space_group": "I4/mmm", "share_of_atoms": 0.2, "formation_energy_eV_per_atom": -0.004, "structure_is_from": "the Materials Project"}], "energy_above_that_mixture_meV_per_atom": 31}, "structure": {"cell": {"a": 14.426, "b": 4, "c": 6.469, "beta": 114.24}, "sites": [["Cu", "4i", 0.0553, 0, 0.3825], ["Cu", "4i", 0.3102, 0, -0.0009], ["H", "4i", 0.2842, 0, 0.5126], ["Se", "4i", 0.1255, 0, 0.7868], ["Se", "4i", 0.3812, 0, 0.7156]], "relaxed_in": "r²SCAN+rVV10", "before_relaxation": {"source": "a calculated one from the Alexandria database", "space_group": "C2/m", "cell": {"a": 14.783, "b": 3.932, "c": 6.812, "beta": 95.69}, "sites": [["Cu", "4i", 0.0385, 0, 0.3345], ["Cu", "4i", 0.3938, 0, 0.1631], ["H", "4i", 0.2987, 0, 0.7463], ["Se", "4i", 0.1264, 0, 0.6597], ["Se", "4i", 0.3986, 0, 0.8186]]}}, "notes_on_the_results": {"notes": ["The crystal's relaxation moved far from the starting structure.", "Through its 4 Se, Cu1 shares an edge with 1 Cu, and corners with 10 Cu (Cu–Se–Cu 111 to 174°). Through its 4 Se, Cu2 shares edges with 2 Cu, and corners with 10 Cu (Cu–Se–Cu 111 to 174°).", "The crystal's strongest bonds, judged by their lengths, formed layers before its relaxation, and now form a three-dimensional network. A bond that joins them, Cu–Se, has shortened from 5.45 to 2.45 Å.", "No lower state came from starting with parallel or opposed spins."]}, "run_times": {"relaxation_and_ground_state": ["The learned potential PET-MAD, first guess at the structure, which DFT may not use (10 atoms): 11 s on 4 vCPUs (Intel Xeon).", "r²SCAN+rVV10 single point, 2 runs (10 atoms): 21 s (192 k-points, light settings) and 26 s (60 k-points, spin-polarised) on 4 vCPUs (Intel Xeon).", "r²SCAN+rVV10 single point, 11 runs: from 6 s (10 atoms, 192 k-points, spin-polarised, light settings) to 23 s (20 atoms, 120 k-points, spin-polarised, light settings) on 16 vCPUs, summing to 2.4 min.", "r²SCAN+rVV10 relaxation, 3 runs (10 atoms, 240 k-points): from 17 s (4 steps) to 1.8 min (spin-polarised, 25 steps) on 16 vCPUs (Intel Xeon), summing to 3.6 min.", "r²SCAN+rVV10 single point with band energies (10 atoms, 288 k-points, bands at 372 k-points): 16 s on 16 vCPUs (Intel Xeon).", "Together these used 1.7 vCPU-hours."]}}